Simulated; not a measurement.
{"material": "amorphous Si₆₂Ba₃₃Sr₅ oxynitride with 35% N", "family": "silicate glasses and oxynitrides", "design": {"base": "Si", "second": "Ba", "second_percent": 33, "third": "Sr", "third_percent": 5, "fourth": null, "fourth_percent": 0, "nitrogen": 35}, "nominal_atomic_percent": {"Ba": 13.87, "N": 20.29, "O": 37.67, "Si": 26.06, "Sr": 2.1}, "method": "One cell of this glass, which learned potentials quenched from the melt and DFT then relaxed. One cell's values scatter about the glass's. Springs kept the hot anions from pairing. So fast a quench leaves more disorder than a real glass has, and the composition may really crystallise or unmix. VASP then calculated the cells in r²SCAN+rVV10 at one k-point, without spin. A cell counts as relaxed if no force is over 0.15 eV/Å. A learned potential proposes how the ions follow a strain or a field, and directions in which it slides are pinned. That can leave one cell's modulus a fifth too high. The moduli are Voigt's averages, an upper bound. Neighbours are counted within 1.32 times the cation's usual distance to its three nearest anions, and their means are over the cations. The mean bond length averages each kind of bond's median. The formation energy is from the elements' crystals and molecules, whose runs had their own cutoff and k-meshes, with no correction. The electrons' responses are plain r²SCAN's. The spectrum is of independent electrons on a finer mesh, with the empty bands raised by HSE06's shift. Tauc's line is fitted where α is 30,000 to 200,000 per cm, and no gap is given where it ends well below the cells' lowest transitions. The index is at 633 nm, from ε∞ in a finite field, with that spectrum's dispersion.", "check_against_measurements": {"summary": "Against measurements on dense films and bulk glasses of oxides and oxynitrides, this method's mean error, and its root-mean-square error in a change, were: density 1% low and 5% (45 cases); Young's modulus 18% low and 21% (29 cases); index 1% high and 3% (34 cases); dielectric constant κ 3% low and 37% (76 cases); Tauc gap 13% low and 23% (31 cases, and 1 with no value). Over amorphous materials of all sorts, they were 1% high and 2% for 50 bond lengths, and 1% high and 13% for 53 coordination numbers. No formation energy or thermal conductivity was compared.", "properties": {"density": {"bar": "met", "least_change_taken_as_resolved": "12%"}, "Young's modulus": {"bar": "missed, with an error in a change of 21% (23% among films), against a bar of 11% and 64% for predicting no change", "least_change_taken_as_resolved": "26%"}, "refractive index": {"bar": "missed, with an error in a change of 4.1% among films, against a bar of 3.5% and 19% for predicting no change", "least_change_taken_as_resolved": "7%"}, "dielectric constant κ": {"bar": "missed, with an error in a change of 37% (45% among films), against a bar of 15% and 90% for predicting no change", "least_change_taken_as_resolved": "57%"}, "Tauc gap": {"bar": "missed, with an error in a change of 23%, against a bar of 9% and 39% for predicting no change", "least_change_taken_as_resolved": "26%"}, "mean bond length": {"bar": "missed, with an error in a change of 2.7% among films, against a bar of 2% and 22% for predicting no change", "least_change_taken_as_resolved": "4%"}, "mean coordination number": {"bar": "missed, with an error in a change of 13% (15% among films), against a bar of 10% and 69% for predicting no change", "least_change_taken_as_resolved": "17%"}}}, "atoms_in_the_cell": {"Ba": 13, "N": 20, "O": 37, "Si": 26, "Sr": 2}, "density_g_per_cm3": 4.089, "youngs_modulus_gpa": 81.226, "mean_coordination": 5.39, "mean_bond_length_angstrom": 2.304, "formation_energy_ev_per_atom": -2.426, "bulk_modulus_gpa": 71.288, "shear_modulus_gpa": 31.0, "failures": [], "structure_from_the_learned_potential": {"cubic_cell_side_angstrom": 11.309, "positions_angstrom": {"Ba": [[4.288, 7.483, 8.502], [4.694, 4.979, 5.706], [0.68, 9.994, 7.09], [2.038, 6.946, 0.003], [10.424, 8.373, 1.988], [6.481, 2.056, 9.038], [1.436, 4.278, 3.0], [0.354, 0.524, 3.148], [9.07, 1.728, 5.78], [5.604, 10.433, 0.216], [5.356, 4.91, 1.885], [6.551, 10.082, 7.418], [10.641, 2.791, 9.225]], "N": [[11.213, 1.534, 7.021], [7.795, 5.171, 9.79], [5.172, 3.68, 10.687], [2.875, 1.043, 6.981], [9.221, 10.473, 3.839], [8.806, 4.464, 7.262], [2.528, 10.94, 4.543], [10.173, 6.802, 10.501], [7.963, 6.496, 0.959], [7.804, 0.035, 10.096], [2.675, 1.895, 2.109], [7.701, 0.365, 1.645], [4.185, 8.56, 3.793], [6.468, 6.834, 4.152], [10.664, 8.489, 5.025], [4.377, 1.832, 4.487], [7.005, 0.962, 3.902], [5.45, 6.394, 10.741], [7.858, 3.223, 2.179], [6.836, 6.703, 7.108]], "O": [[9.884, 6.921, 7.786], [10.541, 2.861, 2.465], [4.434, 11.089, 2.699], [5.688, 7.77, 1.625], [2.987, 4.664, 0.825], [6.728, 9.515, 3.106], [4.815, 0.26, 8.957], [2.838, 5.805, 7.165], [1.027, 9.848, 11.248], [1.929, 7.832, 2.294], [2.252, 10.89, 9.125], [2.638, 2.529, 10.657], [9.325, 10.362, 6.645], [3.847, 9.746, 7.395], [10.803, 11.218, 9.477], [1.755, 7.312, 4.836], [3.48, 8.94, 10.552], [9.307, 1.936, 0.178], [0.73, 1.086, 0.335], [0.533, 5.38, 8.761], [5.207, 10.708, 5.155], [0.717, 8.027, 8.929], [10.984, 6.304, 3.37], [3.508, 5.932, 3.53], [8.802, 6.316, 5.344], [3.114, 0.061, 0.184], [7.087, 8.57, 10.655], [1.805, 2.307, 5.156], [9.975, 10.737, 0.587], [5.957, 4.659, 8.325], [11.176, 5.731, 5.874], [9.688, 4.465, 0.514], [6.418, 1.347, 6.48], [7.839, 8.717, 5.51], [5.429, 2.073, 1.99], [2.934, 4.897, 9.559], [1.775, 3.417, 7.699]], "Si": [[6.029, 4.994, 10.035], [8.595, 0.413, 0.161], [0.125, 7.028, 4.788], [8.914, 5.78, 11.039], [3.511, 3.927, 10.787], [7.729, 10.82, 3.184], [3.981, 10.223, 4.073], [5.78, 0.955, 5.066], [10.999, 6.809, 9.027], [4.131, 1.41, 2.765], [2.505, 10.171, 10.557], [2.343, 1.462, 0.533], [6.625, 7.32, 0.263], [7.505, 5.353, 8.015], [11.287, 11.094, 10.954], [3.533, 11.17, 8.079], [2.967, 1.09, 5.263], [7.382, 7.144, 5.563], [9.709, 5.747, 6.612], [9.325, 9.477, 5.256], [9.359, 3.081, 1.38], [2.826, 7.422, 3.57], [7.026, 1.799, 2.38], [1.416, 2.074, 6.829], [2.018, 4.929, 8.192], [5.821, 8.123, 3.24]], "Sr": [[8.668, 5.454, 3.111], [9.128, 9.263, 9.46]]}}, "structure_relaxed_by_dft": {"cubic_cell_side_angstrom": 11.31, "positions_angstrom": {"Ba": [[4.252, 7.479, 8.488], [4.713, 4.975, 5.707], [0.721, 9.976, 7.071], [2.067, 6.936, 0.023], [10.551, 8.442, 2.035], [6.519, 2.055, 9.031], [1.454, 4.277, 3.053], [0.335, 0.574, 3.228], [9.052, 1.675, 5.841], [5.613, 10.466, 0.227], [5.365, 4.922, 1.883], [6.531, 10.031, 7.455], [10.711, 2.741, 9.253]], "N": [[11.23, 1.492, 7.016], [7.758, 5.18, 9.764], [5.158, 3.647, 10.674], [2.893, 1.047, 6.996], [9.232, 10.476, 3.86], [8.775, 4.458, 7.236], [2.532, 10.943, 4.557], [10.156, 6.811, 10.476], [7.91, 6.541, 0.896], [7.822, 0.048, 10.092], [2.674, 1.895, 2.139], [7.726, 0.388, 1.652], [4.2, 8.557, 3.799], [6.489, 6.843, 4.095], [10.674, 8.484, 5.022], [4.391, 1.829, 4.501], [7.012, 0.962, 3.912], [5.382, 6.366, 10.725], [7.853, 3.246, 2.191], [6.812, 6.68, 7.062]], "O": [[9.888, 6.917, 7.77], [10.553, 2.894, 2.454], [4.434, 11.088, 2.706], [5.654, 7.805, 1.578], [2.979, 4.654, 0.834], [6.74, 9.526, 3.074], [4.83, 0.255, 8.98], [2.829, 5.775, 7.148], [1.031, 9.835, 11.267], [1.944, 7.881, 2.308], [2.255, 10.895, 9.14], [2.591, 2.527, 10.673], [9.335, 10.339, 6.667], [3.839, 9.757, 7.398], [10.821, 11.215, 9.497], [1.771, 7.324, 4.848], [3.491, 8.937, 10.558], [9.314, 1.957, 0.183], [0.721, 1.069, 0.385], [0.522, 5.366, 8.752], [5.217, 10.693, 5.162], [0.754, 8.004, 8.925], [11.026, 6.309, 3.36], [3.514, 5.94, 3.52], [8.797, 6.297, 5.316], [3.108, 0.06, 0.203], [6.973, 8.563, 10.518], [1.821, 2.31, 5.169], [9.968, 10.74, 0.602], [5.92, 4.652, 8.301], [11.176, 5.72, 5.869], [9.639, 4.497, 0.509], [6.42, 1.314, 6.504], [7.848, 8.706, 5.508], [5.436, 2.075, 2.001], [2.921, 4.89, 9.565], [1.764, 3.396, 7.724]], "Si": [[5.988, 4.977, 10.015], [8.605, 0.434, 0.165], [0.14, 7.021, 4.795], [8.88, 5.807, 11.005], [3.498, 3.912, 10.792], [7.744, 10.827, 3.183], [3.984, 10.219, 4.083], [5.788, 0.939, 5.078], [11.002, 6.806, 9.018], [4.138, 1.409, 2.781], [2.51, 10.168, 10.569], [2.334, 1.462, 0.563], [6.561, 7.335, 0.194], [7.477, 5.342, 7.992], [11.29, 11.084, 10.982], [3.54, 11.181, 8.1], [2.987, 1.087, 5.28], [7.378, 7.134, 5.526], [9.697, 5.74, 6.6], [9.332, 9.466, 5.267], [9.353, 3.111, 1.382], [2.844, 7.436, 3.579], [7.036, 1.812, 2.397], [1.426, 2.063, 6.837], [2.009, 4.914, 8.195], [5.823, 8.137, 3.198]], "Sr": [[8.698, 5.527, 3.035], [9.132, 9.279, 9.458]]}}, "run_times": ["melt and quench on the learned potential PET-MAD-S 1.6 (with VASP's single points, to correct its pressure), 6 runs (97 to 100 atoms): 5,127 to 6,934 s each on 4 vCPUs (AMD EPYC, Intel Xeon).", "r²SCAN+rVV10 relaxation in VASP, 6 runs (97 to 100 atoms): 915 to 1,745 s each on 16 vCPUs (AMD EPYC).", "r²SCAN response to a field in VASP, 4 runs (97 to 100 atoms): 1,067 to 2,643 s each on 16 vCPUs (AMD EPYC, Intel Xeon).", "r²SCAN+rVV10 force constants in VASP, 4 runs (97 to 100 atoms): 654 to 891 s each on 16 vCPUs (AMD EPYC).", "r²SCAN+rVV10 elastic constants in VASP, 6 runs (97 to 100 atoms): 788 to 1,415 s each on 16 vCPUs (AMD EPYC, Intel Xeon).", "HSE06 levels in VASP, 4 runs (97 to 100 atoms): 214 to 232 s each on 16 vCPUs (Intel Xeon).", "r²SCAN optical spectrum in VASP, 4 runs (97 to 100 atoms): 798 to 1,164 s each on 16 vCPUs (AMD EPYC)."]}